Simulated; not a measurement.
{"material": "amorphous Ti₃₇Al₃₅Hf₂₈ oxide", "family": "amorphous high-κ oxides", "design": {"base": "Al", "second": "Ti", "second_percent": 37, "third": "Hf", "third_percent": 28, "fourth": null, "fourth_percent": 0, "nitrogen": 0}, "nominal_atomic_percent": {"Al": 12.39, "Hf": 9.91, "O": 64.6, "Ti": 13.1}, "method": "One cell of this glass, which learned potentials quenched from the melt and DFT then relaxed. One cell's values scatter about the glass's. Springs kept the hot anions from pairing. So fast a quench leaves more disorder than a real glass has, and the composition may really crystallise or unmix. VASP then calculated the cells in r²SCAN+rVV10 at one k-point, without spin. A cell counts as relaxed if no force is over 0.15 eV/Å. A learned potential proposes how the ions follow a strain or a field, and directions in which it slides are pinned. That can leave one cell's modulus a fifth too high. The moduli are Voigt's averages, an upper bound. Neighbours are counted within 1.32 times the cation's usual distance to its three nearest anions, and their means are over the cations. The mean bond length averages each kind of bond's median. The formation energy is from the elements' crystals and molecules, whose runs had their own cutoff and k-meshes, with no correction. The electrons' responses are plain r²SCAN's. The spectrum is of independent electrons on a finer mesh, with the empty bands raised by HSE06's shift. Tauc's line is fitted where α is 30,000 to 200,000 per cm, and no gap is given where it ends well below the cells' lowest transitions. The index is at 633 nm, from ε∞ in a finite field, with that spectrum's dispersion.", "check_against_measurements": {"summary": "Against measurements on dense films and bulk glasses of oxides and oxynitrides, this method's mean error, and its root-mean-square error in a change, were: density 1% low and 5% (45 cases); Young's modulus 18% low and 21% (29 cases); index 1% high and 3% (34 cases); dielectric constant κ 3% low and 37% (76 cases); Tauc gap 13% low and 23% (31 cases, and 1 with no value). Over amorphous materials of all sorts, they were 1% high and 2% for 50 bond lengths, and 1% high and 13% for 53 coordination numbers. No formation energy or thermal conductivity was compared.", "properties": {"density": {"bar": "met", "least_change_taken_as_resolved": "12%"}, "Young's modulus": {"bar": "missed, with an error in a change of 21% (23% among films), against a bar of 11% and 64% for predicting no change", "least_change_taken_as_resolved": "26%"}, "refractive index": {"bar": "missed, with an error in a change of 4.1% among films, against a bar of 3.5% and 19% for predicting no change", "least_change_taken_as_resolved": "7%"}, "dielectric constant κ": {"bar": "missed, with an error in a change of 37% (45% among films), against a bar of 15% and 90% for predicting no change", "least_change_taken_as_resolved": "57%"}, "Tauc gap": {"bar": "missed, with an error in a change of 23%, against a bar of 9% and 39% for predicting no change", "least_change_taken_as_resolved": "26%"}, "mean bond length": {"bar": "missed, with an error in a change of 2.7% among films, against a bar of 2% and 22% for predicting no change", "least_change_taken_as_resolved": "4%"}, "mean coordination number": {"bar": "missed, with an error in a change of 13% (15% among films), against a bar of 10% and 69% for predicting no change", "least_change_taken_as_resolved": "17%"}}}, "atoms_in_the_cell": {"Al": 12, "Hf": 9, "O": 62, "Ti": 13}, "density_g_per_cm3": 5.534, "youngs_modulus_gpa": 150.49, "mean_coordination": 5.647, "mean_bond_length_angstrom": 1.963, "formation_energy_ev_per_atom": -3.394, "static_dielectric_constant": 20.727, "refractive_index": 2.111, "tauc_gap_ev": 4.255, "bulk_modulus_gpa": 127.069, "shear_modulus_gpa": 57.765, "electronic_dielectric_constant": 4.28, "hse06_gap_between_levels_at_gamma_ev": 4.192, "failures": [], "structure_from_the_learned_potential": {"cubic_cell_side_angstrom": 10.223, "positions_angstrom": {"Al": [[2.419, 2.466, 8.847], [1.765, 8.577, 2.731], [8.324, 0.505, 1.94], [6.034, 8.988, 1.778], [8.564, 8.744, 9.803], [9.881, 2.402, 6.639], [2.775, 1.562, 2.661], [9.017, 9.322, 6.35], [0.803, 5.051, 6.635], [0.585, 3.604, 4.067], [1.697, 0.106, 6.89], [8.676, 8.111, 3.194]], "Hf": [[0.074, 6.093, 1.457], [2.984, 2.962, 5.886], [2.955, 5.3, 8.901], [5.698, 2.571, 3.685], [5.823, 4.89, 6.187], [0.556, 7.443, 8.608], [6.445, 6.111, 2.639], [8.585, 3.346, 2.01], [3.685, 7.933, 6.857]], "O": [[6.887, 8.165, 9.212], [6.838, 4.093, 2.703], [0.428, 9.667, 5.637], [6.375, 2.695, 0.05], [1.514, 6.212, 9.946], [1.851, 6.514, 7.219], [4.672, 9.698, 2.762], [1.98, 3.126, 2.811], [6.199, 1.504, 7.74], [6.433, 6.718, 6.956], [4.402, 5.168, 0.145], [8.358, 6.521, 2.268], [0.262, 0.974, 7.587], [9.175, 2.903, 8.329], [8.148, 0.213, 9.127], [1.805, 3.837, 7.637], [4.732, 9.313, 7.938], [4.065, 6.199, 5.721], [9.861, 3.976, 5.781], [2.263, 8.58, 1.058], [4.211, 6.862, 8.544], [2.4, 3.753, 10.206], [1.863, 4.72, 5.045], [9.309, 8.493, 7.863], [6.774, 8.16, 3.339], [2.926, 9.541, 5.839], [8.814, 1.163, 5.786], [0.081, 9.583, 10.081], [0.206, 7.767, 2.703], [2.797, 7.714, 3.868], [9.639, 2.26, 3.454], [2.009, 9.056, 8.293], [7.859, 9.167, 1.284], [5.114, 8.508, 5.42], [6.983, 4.179, 7.775], [2.806, 1.519, 7.293], [2.02, 5.629, 2.265], [5.586, 7.365, 1.184], [3.123, 0.824, 1.057], [4.515, 3.82, 4.896], [1.146, 2.104, 5.298], [1.311, 1.459, 9.74], [4.408, 5.431, 2.867], [9.774, 5.638, 7.884], [6.628, 5.959, 4.633], [7.209, 9.559, 6.668], [9.411, 7.185, 10.127], [3.636, 1.533, 4.308], [5.656, 10.112, 0.286], [9.908, 4.62, 2.884], [9.277, 4.425, 0.38], [6.81, 3.048, 5.414], [1.63, 0.141, 3.16], [4.153, 2.112, 9.319], [7.039, 1.566, 2.467], [4.361, 4.032, 7.531], [5.908, 0.741, 4.765], [9.074, 9.936, 3.336], [7.071, 5.525, 9.837], [8.622, 8.028, 5.099], [9.153, 1.68, 0.915], [4.368, 2.711, 2.09]], "Ti": [[6.29, 9.779, 8.507], [5.75, 3.052, 8.673], [6.803, 7.69, 5.488], [5.741, 6.658, 9.708], [9.649, 1.257, 9.319], [3.158, 5.969, 4.102], [4.311, 9.894, 4.495], [1.909, 9.872, 10.13], [0.15, 0.674, 4.23], [3.146, 4.369, 1.593], [4.881, 1.496, 0.646], [8.56, 4.676, 8.883], [7.007, 1.304, 6.084]]}}, "structure_relaxed_by_dft": {"cubic_cell_side_angstrom": 10.208, "positions_angstrom": {"Al": [[2.43, 2.455, 8.836], [1.772, 8.567, 2.73], [8.306, 0.496, 1.932], [6.02, 8.981, 1.778], [8.539, 8.722, 9.774], [9.857, 2.405, 6.64], [2.772, 1.561, 2.66], [8.998, 9.296, 6.341], [0.797, 5.042, 6.632], [0.579, 3.6, 4.066], [1.696, 0.108, 6.877], [8.665, 8.095, 3.182]], "Hf": [[0.076, 6.078, 1.454], [2.981, 2.963, 5.871], [2.947, 5.291, 8.881], [5.694, 2.574, 3.681], [5.811, 4.892, 6.175], [0.553, 7.431, 8.605], [6.435, 6.093, 2.618], [8.577, 3.334, 2.0], [3.67, 7.922, 6.84]], "O": [[6.862, 8.148, 9.19], [6.833, 4.078, 2.695], [0.424, 9.65, 5.632], [6.372, 2.709, 0.065], [1.506, 6.194, 9.936], [1.851, 6.498, 7.212], [4.666, 9.7, 2.758], [1.981, 3.129, 2.826], [6.21, 1.509, 7.738], [6.429, 6.71, 6.94], [4.399, 5.168, 0.146], [8.347, 6.507, 2.262], [0.263, 0.978, 7.578], [9.156, 2.901, 8.326], [8.127, 0.211, 9.12], [1.792, 3.827, 7.631], [4.713, 9.307, 7.921], [4.059, 6.19, 5.713], [9.847, 3.968, 5.766], [2.266, 8.56, 1.049], [4.205, 6.846, 8.52], [2.422, 3.737, 10.184], [1.861, 4.709, 5.049], [9.285, 8.479, 7.858], [6.762, 8.152, 3.333], [2.918, 9.535, 5.818], [8.804, 1.162, 5.774], [0.093, 9.561, 10.044], [0.212, 7.758, 2.694], [2.805, 7.701, 3.866], [9.621, 2.251, 3.451], [2.009, 9.038, 8.263], [7.846, 9.143, 1.276], [5.099, 8.494, 5.407], [6.968, 4.183, 7.773], [2.805, 1.517, 7.281], [2.022, 5.626, 2.262], [5.566, 7.363, 1.186], [3.128, 0.819, 1.062], [4.506, 3.832, 4.874], [1.142, 2.094, 5.291], [1.316, 1.455, 9.736], [4.405, 5.416, 2.852], [9.751, 5.634, 7.869], [6.599, 5.953, 4.613], [7.194, 9.546, 6.657], [9.385, 7.166, 10.11], [3.634, 1.538, 4.306], [5.648, 10.096, 0.286], [9.895, 4.609, 2.88], [9.269, 4.421, 0.385], [6.8, 3.05, 5.412], [1.629, 0.143, 3.157], [4.165, 2.091, 9.299], [7.007, 1.542, 2.452], [4.346, 4.021, 7.512], [5.904, 0.743, 4.761], [9.058, 9.918, 3.327], [7.059, 5.521, 9.85], [8.611, 8.009, 5.083], [9.147, 1.668, 0.917], [4.355, 2.704, 2.091]], "Ti": [[6.273, 9.771, 8.489], [5.742, 3.058, 8.67], [6.79, 7.68, 5.463], [5.717, 6.652, 9.695], [9.643, 1.24, 9.305], [3.158, 5.952, 4.094], [4.303, 9.885, 4.493], [1.927, 9.859, 10.11], [0.142, 0.675, 4.228], [3.152, 4.371, 1.592], [4.888, 1.498, 0.658], [8.536, 4.683, 8.883], [6.997, 1.309, 6.079]]}}, "run_times": ["melt and quench on the learned potential PET-MAD-S 1.6 (with VASP's single points, to correct its pressure), 6 runs (96 to 104 atoms): 6,669 to 12,109 s each on 4 vCPUs (AMD EPYC).", "r²SCAN+rVV10 relaxation in VASP, 6 runs (96 to 104 atoms): 344 to 1,376 s each on 16 vCPUs (AMD EPYC, Intel Xeon).", "r²SCAN response to a field in VASP, 4 runs (96 to 99 atoms): 898 to 1,702 s each on 16 vCPUs (AMD EPYC, Intel Xeon).", "r²SCAN+rVV10 force constants in VASP, 4 runs (96 to 99 atoms): 617 to 1,511 s each on 16 vCPUs (AMD EPYC, Intel Xeon).", "r²SCAN+rVV10 elastic constants in VASP, 6 runs (96 to 104 atoms): 941 to 1,530 s each on 16 vCPUs (AMD EPYC).", "HSE06 levels in VASP, 4 runs (96 to 99 atoms): 139 to 751 s each on 16 vCPUs (AMD EPYC, Intel Xeon).", "r²SCAN optical spectrum in VASP, 4 runs (96 to 99 atoms): 341 to 967 s each on 16 vCPUs (AMD EPYC, Intel Xeon)."]}